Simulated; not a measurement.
{"formula": "Ca4MnO5", "space_group": "I4/m", "property": "refractive index and optical absorption", "method": {"name": "r²SCAN+U by independent particles, moved to HSE06's gap, without excitons, local fields, phonons or spin–orbit coupling", "program": "dft", "known_error": "We have no test on magnets, and in our tests on 54 other crystals with direct gaps over 1.2 eV, it missed the refractive index measured below the gap by 3% on average."}, "notes": ["In a magnet one shift for all transitions is crude, and those within an ion's own shell, which colour many such crystals, are missing.", "The onsets share the error of HSE06's gap. We have no test on such salts of divalent manganese, and in our tests on ten ionic halides without moments, to which it gave 4 to 6 eV, HSE06 was 1.1 to 2.6 eV narrower than the measured band gap.", "The remaining notes are on the crystal's structure and ground state.", "In our tests on oxides of divalent Mn or Ni, the gap in r²SCAN with a U was mostly too narrow, by up to 1.8 eV.", "r²SCAN+U can choose the wrong magnetic order, or give one to a crystal that really has none."], "values": {"refractive_index_at_long_wavelengths": 1.87, "electronic_permittivity": 3.5, "refractive_index_at_589_nm": 1.9, "refractive_index_at_589_nm_by_polarisation": {"across c": 1.9, "along c": 1.91}, "birefringence_at_long_wavelengths": 0.007, "birefringence_at_589_nm": 0.008, "abbe_number": 39, "onset_of_direct_absorption_at_1_per_μm_eV": 5.02, "onset_above_band_gap_eV": 0.59, "onset_of_direct_absorption_at_10_per_μm_eV": 5.93, "direct_absorption_at_589_nm_per_μm": 0, "efficiency_of_an_ideal_solar_cell_0.5_μm_thick_by_direct_absorption_percent": 0.0}, "structure": {"cell": {"a": 7.456, "c": 4.746}, "sites": [["Ca", "8h", 0.2027, 0.3994, 0], ["Mn", "2a", 0, 0, 0], ["O", "2b", 0, 0, 0.5], ["O", "8h", 0.0959, 0.7076, 0]], "relaxed_in": "r²SCAN+U (U = 1.7 eV on Mn)", "starting_structure": "a calculated one from the Alexandria database"}, "ground_state": {"method": "r²SCAN+U", "program": "dft", "energy_above_hull_meV_per_atom": 16, "magnetic_order": "antiferromagnetic"}, "notes_on_the_results": {"notes": ["Every transition is moved up by 0.96 eV, which makes the least direct gap 4.44 eV, as in HSE06. That is also its band gap, to within 0.02 eV.", "The transition across r²SCAN+U's least direct gap is forbidden or nearly so: its Kane energy 2|p|²/m is under 0.01 eV. The first transition at that point whose mean Kane energy is 1 eV or more lies 1.41 eV higher.", "Direct absorption that is under 1 per μm, but can still matter in a thick piece, begins at the least direct gap of 4.44 eV.", "The polarisations' onsets lie close together: their spread, from where one reaches 1 per μm to where all do, is 0.07 eV.", "Up to 11 eV, the mean ε₂, smoothed, has peaks of 3.4 at 6.8 eV and 3.9 at 9.4 eV."]}, "run_times": {"this_property": ["HSE06 single point with band energies (40 atoms, 16 k-points, bands at 3 k-points, spin-polarised): 90 s on 32 vCPUs (Intel Xeon).", "r²SCAN+U single point with independent-particle optics, 2 runs (40 atoms, 96 k-points, spin-polarised): 48 s (1 k-point for the optics, 162 empty bands) and 40 min (215 empty bands) on 16 vCPUs (AMD EPYC).", "Together these used 12 vCPU-hours."]}}